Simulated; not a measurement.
{"formula": "S2BrCl", "space_group": "P1", "property": "orbital make-up of the electronic states", "method": {"name": "r²SCAN+rVV10, with Löwdin's projections of the states", "program": "our DFT code", "known_error": "In our tests on 61 crystals, our DFT code and VASP agreed within 0.05 eV on a centre and 1 point on a share nine times in ten, but another choice of orbitals often changes a share by 10 to 60% of itself, and typically moves a centre by 0.1 eV, or by 0.3 for an early metal's d and 0.7 for a metal's p."}, "notes": ["Our DFT code projects the states on free atoms' orbitals, made orthogonal by Löwdin's method, and our own script averages over energy, so counts and shares are approximate.", "A shell's centre is the mean energy of the middle 80% of its filled states, over all its element's atoms, and its marks are the means around their 10% and 90% points. Its count includes its share of the bonds, so a formally empty shell has one too.", "Energies are from the valence-band top, and states are counted down to −17 eV. A shell may have gaps between its marks, so its centre is a mean and needn't be a level. Weight in a distant band can pull a mark far out, and the centre too.", "The shares of the highest filled and the lowest empty state are means over any states that are degenerate with them. Those within 0.3 eV can differ, since a flatter band nearby can outweigh that state.", "The rest of the states lies in shells that aren't named, such as most elements' outer s, or in no orbital, as between the atoms.", "These states are calculated without spin–orbit coupling, which would split Br 4p.", "The remaining notes are on the crystal's structure and ground state.", "In a crystal of molecules, the gap in r²SCAN+rVV10 was typically 35 to 45% narrower than by G₀W₀ in our tests."], "caution": "The crystal's structure or ground state is in some doubt; see the notes after the results.", "structure": {"cell": {"a": 4.081, "b": 7.398, "c": 7.911, "alpha": 89.05, "beta": 83.23, "gamma": 89.24}, "sites": [["S", "1a", 0, 0, 0], ["S", "1a", 0.149, 0.5501, 0.6596], ["S", "1a", 0.4522, 0.6855, 0.5013], ["S", "1a", 0.6876, 0.1467, 0.1416], ["Br", "1a", 0.5544, 0.9564, 0.6102], ["Br", "1a", 0.9427, 0.3134, 0.3288], ["Cl", "1a", 0.0527, 0.7476, 0.1168], ["Cl", "1a", 0.4045, 0.3913, 0.8272]], "relaxed_in": "r²SCAN+rVV10", "starting_structure": "a calculated one from the Alexandria database"}, "values": {"filled_shells": {"S 3p": {"electrons_per_atom": 3.9, "centre_eV": null, "lower_mark_eV": null, "upper_mark_eV": -0.4}, "Br 4p": {"electrons_per_atom": 5.1, "centre_eV": -1.79, "lower_mark_eV": -5.0, "upper_mark_eV": -0.3}, "Cl 3p": {"electrons_per_atom": 5.2, "centre_eV": -2.63, "lower_mark_eV": -5.8, "upper_mark_eV": -0.7}}, "shares_within_0.3_eV_of_the_valence_band_top_percent": {"S 3p": 43, "Br 4p": 35, "Cl 3p": 18, "the rest": 4}, "shares_within_0.3_eV_of_the_conduction_band_bottom_percent": {"S 3p": 50, "Br 4p": 29, "Cl 3p": 10, "the rest": 11}, "shares_of_the_highest_filled_state_percent": {"S 3p": 41, "Br 4p": 37, "Cl 3p": 19, "the rest": 3}, "shares_of_the_lowest_empty_state_percent": {"S 3p": 48, "Br 4p": 27, "Cl 3p": 13, "the rest": 12}}, "ground_state": {"method": "r²SCAN+rVV10", "program": "our DFT code", "energy_above_hull_meV_per_atom": 25, "magnetic_order": "none"}, "notes_on_the_results": {"notes": ["Part of S 3p lies far down, among the s bands, which pull its lower mark down to −9.4 eV, and can pull its centre too, which comes out at −3.51 eV, so neither is given as a value.", "The remaining notes are on the crystal's structure and ground state.", "The crystal's relaxation moved far from the starting structure."]}, "run_times": {"this_property": ["Our DFT code, r²SCAN+rVV10 single point with density of states (8 atoms, 96 k-points, 784-point k-mesh for the density of states): 70 s on 16 vCPUs (Intel Xeon)."]}}